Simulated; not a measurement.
{"formula": "NbO2", "space_group": "I4_1/a", "property": "sound speeds, the Debye temperature, and rough estimates of the thermal conductivity", "method": {"name": "Christoffel's equation for sound, starting from the crystal as relaxed in vdW-DF2", "program": "VASP 6.6.1", "run_in": "vdW-DF2", "by_quantity": ["Debye temperature, longitudinal speed of sound, transverse speed of sound: vdW-DF2, from the elastic constants"], "in_general": "The elastic constants, from strained cells in the ground state's own method, give the speeds and the Debye temperature. Cahill's model gives the conductivity of a glass, and Slack's formula a rough one for the crystal, with no scattering calculated and the anharmonicity guessed from Poisson's ratio. In our test on 51 measured crystals, with r²SCAN's elastic constants, Slack's was typically off by a factor of 2.6, either way. The ground state's own program gives the stresses. Our own scripts fit the elastic constants to them, and apply the published formulas."}, "values": {"longitudinal_sound_speed_of_a_polycrystal_in_km/s": 7.45, "shear_sound_speed_of_a_polycrystal_in_km/s": 3.85, "Debye_mean_of_the_sound_speeds_in_km/s": 4.3, "highest_sound_speed_in_any_direction_in_km/s": 7.73, "lowest_sound_speed_in_any_direction_in_km/s": 3.11, "acoustic_impedance_of_a_polycrystal_in_MRayl": 41.0, "Debye_temperature_from_the_elastic_constants_in_K": 551, "least_lattice_thermal_conductivity_at_300_K_by_Cahill's_model_in_W/(m_K)": 1.24, "lattice_thermal_conductivity_at_300_K_by_Slack's_formula_in_W/(m_K)": 3.5}, "structure": {"origin_choice": 2, "cell": {"a": 13.991, "c": 6.158}, "sites": [["Nb", "16f", 0.1147, 0.1247, 0.4749], ["Nb", "16f", 0.1251, 0.3841, 0.2211], ["O", "16f", 0.013, 0.3743, -0.01], ["O", "16f", 0.025, 0.3755, 0.5028], ["O", "16f", 0.1249, 0.0233, 0.7488], ["O", "16f", 0.125, 0.0134, 0.2581]], "relaxed_in": "vdW-DF2", "starting_structure": "a measured one from the Crystallography Open Database"}, "notes_on_the_results": {"notes": ["Sound, from the elastic constants by VASP's vdW-DF2: in a polycrystal 7.45 km/s lengthwise and 3.85 in shear, from a bulk modulus of 197 GPa, a shear modulus of 81.8 GPa and a density of 5.51 g/cm³. Its acoustic impedance is 41.0 MRayl.", "The three waves' speeds in km/s are 7.73, 3.95 and 3.11 along a; 7.65, 3.95 and 3.95 along c. Over all directions they range from 3.11 to 7.73.", "Debye temperature: 551 K, from a mean speed of 4.30 km/s, which is over the single crystal's directions and weights the slowest waves most.", "Cahill's model gives 1.24 W/(m K) at 300 K for the conductivity that its lattice would have as a glass, which is roughly the least that it could have.", "Slack's formula gives 3.5 W/(m K) at 300 K, for 48 atoms in the primitive cell and a Grüneisen parameter of 1.89, which is only guessed from Poisson's ratio, 0.32. No scattering of phonons was calculated."]}, "run_times": {"this_calculation": ["The learned potential PET-OMat, finite-difference Hessian to precondition DFT's relaxation, 5 runs (48 atoms): 12 to 41 s each on 4 vCPUs, summing to 2.5 min.", "VASP, vdW-DF2 relaxation in a fixed cell for the elastic constants, 5 runs (48 atoms, 81 k-points): from 25 min (2 steps) to 3.2 h (10 steps) on 32 vCPUs (AMD EPYC), summing to 9.2 h.", "Together these used 294 vCPU-hours."]}}